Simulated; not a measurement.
{"formula": "CaRh6Sb4", "space_group": "P-6m2", "property": "optical response and colour of a metal", "method": {"name": "r²SCAN", "program": "dft", "known_error": "In our tests on 21 metals, its reflectance near 633 nm missed the measured one by 4 percentage points in the median, but by 19 to 28 in copper, TiN and AuAl₂, and in an earlier test by 38 in VN."}, "notes": ["The spectrum is that of independent particles, without local fields or spin–orbit coupling. The free electrons' damping isn't calculated, but taken as 0.1 eV. The transitions between bands are smeared by 0.1 eV, and their lifetimes, which would smooth peaks and dips, are left out.", "A reflectance is a flat surface's at normal incidence, and the colour is that of its mirror reflection in daylight. They and ε are means over polarisations. The film is free-standing and has that mean ε, and the sunlight is AM1.5G. The sphere is far smaller than the wavelength, and a value for a range is a mean over photon energy. The dip is the lowest clear local minimum from 390 to 750 nm, and its place is only rough.", "The lowest plasmon is taken as the first energy at which ε₁ rises through zero with an ε₂ under 2, or under 5 if that zero is sharp. The strongest peak of energy loss can lie far higher. Over 8 eV ε₁ often grazes zero, so the plasmon can be many eV wide, and another zero could have counted. Its energy hasn't been tested against measurement."], "values": {"unscreened_plasma_energy_of_free_electrons_eV": 2.99, "least_unscreened_plasma_energy_over_polarisations_eV": 2.91, "polarisation_of_plasmon_and_onset": "none, as they are those of the mean ε", "lowest_plasmon_eV": 18.72, "interband_onset_eV": null, "reflectance_percent": {"450 nm": 47, "550 nm": 52, "633 nm": 49, "650 nm": 49}, "permittivity_at_633_nm": {"ε1": 6.2, "ε2": 19}, "dip_in_reflectance": {"wavelength_nm": 650, "reflectance_percent": 49}, "interband_ε2": {"0.5 eV": 35, "0.75 eV": 27, "1 eV": 25, "1.25 eV": 25, "1.5 eV": 24, "2 eV": 20, "3 eV": 12, "5 eV": 7.9}, "colour_CIELAB": {"L*": 77, "a*": -5, "b*": 4, "C*": 6}, "sunlight_absorbed_by_an_opaque_piece_percent": 48, "daylight_through_a_10_nm_film_percent": 22, "width_of_hyperbolic_range_eV": 0.0, "absorption_of_a_small_sphere_in_water_um2_per_um3": {"400 to 700 nm": 15, "700 to 1350 nm": 5.1}, "mean_interband_ε2_from_800_to_2500_nm": 26}, "structure": {"cell": {"a": 7.601, "c": 3.982}, "sites": [["Ca", "1a", 0, 0, 0], ["Rh", "3j", 0.5356, 0.4644, 0], ["Rh", "3k", 0.2019, 0.7981, 0.5], ["Sb", "1c", "1/3", "2/3", 0], ["Sb", "3k", 0.8111, 0.1889, 0.5]], "relaxed_in": "r²SCAN", "starting_structure": "a calculated one, made by putting other elements into a structure from the Materials Project or the Crystallography Open Database and relaxing it with the learned potential PET-OMat"}, "ground_state": {"method": "r²SCAN", "program": "dft", "energy_above_hull_meV_per_atom": 0, "magnetic_order": "none"}, "notes_on_the_results": {"notes": ["The free electrons' plasma energy is 2.99 eV (2.9 across c and 3.2 along c). The mean ε₁ first rises through zero at 0.65 eV, but with an ε₂ of 30 that is too damped to count as a plasmon. The lowest zero that is sharp, or has little loss, is the plasmon at 18.72 eV.", "The mean ε₂ of the transitions between bands is already over 1 at 0.3 eV, the lowest energy that is looked at, so no onset is given. A clear window, in which it stays under 1 just above the plasmon, is looked for only where the plasmon lies under 5 eV.", "At 633 nm, depending on the polarisation, it reflects 48% across c and 51% along c, a contrast of 3 points.", "The absorption of a small sphere of it in water has no strong, clear peak between 0.5 and 5 eV, but rises to 54 μm² per μm³ by 5 eV. The sphere's plasmon needs ε₁ near −3.5 and a small ε₂.", "From 7.35 eV to 7.97 eV, ε₁ is negative for one polarisation and positive for another, and that is the widest of several such stretches. But to count as hyperbolic it has to be larger in size than ε₂ in both, and no such range is 0.05 eV wide. Within that stretch it comes nearest at 7.74 eV, where ε is −0.81 + 5.5i across c and 0.77 + 5.3i along c."]}, "run_times": {"this_property": ["r²SCAN single point with independent-particle optics (11 atoms, 396 k-points, 182 bands, k·p interpolation between the k-points): 2.7 min on 4 vCPUs (AMD EPYC)."]}}